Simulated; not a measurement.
{"formula": "MnCoPtGa", "space_group": "F-43m", "property": "optical response and colour of a metal", "method": {"name": "r²SCAN", "program": "dft", "known_error": "In our tests on 21 metals, its reflectance near 633 nm missed the measured one by 4 percentage points in the median, but by 19 to 28 in copper, TiN and AuAl₂, and in an earlier test by 38 in VN."}, "notes": ["The spectrum is that of independent particles, without local fields or spin–orbit coupling. The free electrons' damping isn't calculated, but taken as 0.1 eV. The transitions between bands are smeared by 0.1 eV, and their lifetimes, which would smooth peaks and dips, are left out.", "A reflectance is a flat surface's at normal incidence, and the colour is that of its mirror reflection in daylight. They and ε are means over polarisations. The film is free-standing and has that mean ε, and the sunlight is AM1.5G. The sphere is far smaller than the wavelength, and a value for a range is a mean over photon energy.", "These are the figures of the magnetic order that is given, and can change much with that order. The plasma energy and colour can be far off if the moments are false.", "The lowest plasmon is taken as the first energy at which ε₁ rises through zero with an ε₂ under 2, or under 5 if that zero is sharp. The strongest peak of energy loss can lie far higher. Over 8 eV ε₁ often grazes zero, so the plasmon can be many eV wide, and another zero could have counted. Its energy hasn't been tested against measurement.", "The remaining notes are on the crystal's structure and ground state.", "r²SCAN can give a metal moments that are too large, or that the real one lacks, and can choose the wrong order."], "values": {"unscreened_plasma_energy_of_free_electrons_eV": 5.64, "lowest_plasmon_eV": 14.85, "interband_onset_eV": null, "reflectance_percent": {"450 nm": 45, "550 nm": 49, "633 nm": 39, "650 nm": 38}, "permittivity_at_633_nm": {"ε1": 11, "ε2": 11}, "interband_ε2": {"0.5 eV": 30, "0.75 eV": 7.8, "1 eV": 4.7, "1.25 eV": 4.9, "1.5 eV": 7.8, "2 eV": 11, "3 eV": 14, "5 eV": 7.1}, "colour_CIELAB": {"L*": 74, "a*": -10, "b*": 2, "C*": 11}, "sunlight_absorbed_by_an_opaque_piece_percent": 48, "daylight_through_a_10_nm_film_percent": 24, "absorption_of_a_small_sphere_in_water_um2_per_um3": {"400 to 700 nm": 12, "700 to 1350 nm": 11}, "mean_interband_ε2_from_800_to_2500_nm": 8.5}, "structure": {"cell": {"a": 5.98}, "sites": [["Mn", "4a", 0, 0, 0], ["Co", "4c", 0.25, 0.25, 0.25], ["Pt", "4d", 0.75, 0.75, 0.75], ["Ga", "4b", 0.5, 0.5, 0.5]], "relaxed_in": "r²SCAN", "starting_structure": "a calculated one from the Open Quantum Materials Database"}, "ground_state": {"method": "r²SCAN", "program": "dft", "energy_above_hull_meV_per_atom": 0, "magnetic_order": "ferromagnetic"}, "notes_on_the_results": {"notes": ["The mean ε₁ first rises through zero at 1.34 eV, but with an ε₂ of 7.1 that is too damped to count as a plasmon. The lowest zero that is sharp, or has little loss, is the plasmon at 14.85 eV.", "Up to 8 eV, the mean ε₂ of the transitions between bands has local peaks of 23 at 2.4 eV and 9.3 at 6.1 eV. It is already over 1 at 0.3 eV, the lowest energy that is looked at, so no onset is given. A clear window, in which it stays under 1 just above the plasmon, is looked for only where the plasmon lies under 5 eV.", "Between 0.5 and 5 eV, a small sphere of it in water absorbs with its most prominent peak at 4.84 eV, where its cross-section for each volume is 63 μm² per μm³ and ε is −1.0 + 7.4i. The sphere's plasmon needs ε₁ near −3.5 and a small ε₂."]}, "run_times": {"this_property": ["r²SCAN single point with independent-particle optics (4 atoms, 16×16×16 k-mesh, 69 bands, k·p interpolation between the k-points, spin-polarised): 96 s on 4 vCPUs (AMD EPYC)."]}}